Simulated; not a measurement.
{"formula": "NaSH·H2O", "space_group": "C2/m", "property": "spin–orbit splittings at the band edges", "method": {"name": "r²SCAN with spin–orbit coupling", "program": "dft", "known_error": "In our tests on 11 semiconductors with no atom heavier than tellurium, r²SCAN's split-off energies were typically 5% under the measured ones (in Carrier and Wei, arXiv:cond-mat/0403409), while its gaps are usually too narrow, and its spin splittings have had only one test against measurement (Sakano et al., arXiv:1205.3005)."}, "notes": ["The bands, and so the gap, were made self-consistent with spin–orbit coupling, with no atom moved.", "The crystal has an inversion, which with time reversal keeps every level twofold, so no band's spins are split.", "Coordinates of k are in the reciprocal axes of the conventional cell.", "The remaining notes are on the crystal's structure and ground state.", "The gap in r²SCAN+rVV10 is typically 20 to 30% too narrow, by our tests."], "values": {"r²SCAN_gap_without_the_coupling_eV": 4.1, "r²SCAN_gap_with_the_coupling_eV": 4.1, "valence_top_at": "near k = (0.47, 0.03, 0.44)", "conduction_bottom_at": "Γ", "valence_spin_splitting_meV": 0, "valence_spin_splitting_coefficient_α_eV_Å": 0, "conduction_spin_splitting_meV": 0, "conduction_spin_splitting_coefficient_α_eV_Å": 0}, "structure": {"cell": {"a": 9.099, "b": 9.929, "c": 3.915, "beta": 101.89}, "sites": [["Na", "4g", 0, 0.1825, 0], ["O", "4h", 0, 0.3058, 0.5], ["H", "4i", 0.2843, 0, 0.8486], ["H", "8j", 0.0854, 0.3669, 0.5874], ["S", "4i", 0.237, 0, 0.1526]], "relaxed_in": "r²SCAN+rVV10", "starting_structure": "a calculated one, made by putting other elements into a structure from the Materials Project or the Crystallography Open Database and relaxing it with the learned potential PET-OMat"}, "ground_state": {"method": "r²SCAN+rVV10", "program": "dft", "energy_above_hull_meV_per_atom": 9, "magnetic_order": "none"}, "notes_on_the_results": {"notes": ["Without the coupling, neither edge is a threefold level that lies clear of the other bands, so no split-off energy is given."]}, "run_times": {"this_property": ["r²SCAN single point, 2 runs (12 atoms): 6 s (75 k-points) and 18 s (240 k-points) on 4 vCPUs (Intel Xeon).", "r²SCAN single point with band energies (12 atoms, 75 k-points, bands at 129 k-points): 6 s on 16 vCPUs (Intel Xeon).", "r²SCAN single point with band energies (12 atoms, 75 k-points, bands at 15 k-points): 10 s on 4 vCPUs (Intel Xeon).", "r²SCAN+SOC single point with band energies (12 atoms, 75 k-points, with a search for the band edges over many further k-points): 8 s on 16 vCPUs (Intel Xeon).", "Together these used 6.0 vCPU-minutes."]}}